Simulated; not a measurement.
{"material": "amorphous Hf₀.₈Be₀.₂O₁.₈ on Si", "family": "amorphous insulators on silicon, germanium and other cubic channels", "design": {"channel": "Si", "host": "Hf", "guest": "Be", "share": 0.2, "nitrogen": 0}, "what": "one periodic stack of amorphous Hf₀.₈Be₀.₂O₁.₈ and Si(001), with two interfaces", "formula": "Be8Hf32O88Si88", "method": "A stack is periodic, with two abrupt interfaces on Si(001), and has no native oxide, interlayer, hydrogen or fixed charge. The insulator has just enough extra anions to take the electrons of the faces' cut bonds. The insulator was melted and quenched between the faces by the learned potential PET-MAD, with every mass set to 25 u, under restraints that keep the channel whole, its back bonds free of anions, the anions apart and the film unpolarised. Then r²SCAN relaxed it for up to about eight steps at one k-point, with the channel's inner planes held, and lined up the two sides by the potentials at their atoms. The insulator's edges are medians over 6 cells of the glass alone, which PET-MAD quenched and r²SCAN relaxed. They are from PBE0 with 1/ε∞ of exact exchange, in one snapshot of PET-MAD's zero-point and 300 K vibrations. The channel's edges are HSE06's at r²SCAN's lattice, with the valence edge raised as spin–orbit coupling raises r²SCAN's. The code is our DFT code, but for the channel's lattice and spin–orbit shift and the glass's ε∞, which are VASP's.", "check_against_measurements": {"summary": "This method failed its check, against internal photoemission from one group on 12 channels and photoemission from seven groups on silicon. Between channels, a change in the insulator's conduction edge over the channel's valence edge was 0.68 eV off (root mean square), where 0.5 was allowed and predicting no change gives 0.70. A change of insulator was 0.69 eV off for electrons, against 0.64, and 0.87 for holes, against 0.92. Without silica, both were about twice as far off as predicting no change. Against internal photoemission, the conduction edges of insulators other than silica lay 0.5 eV too low on silicon, on average, and 0.5 eV too high on germanium. Barriers for holes were 0.7 eV too high on average, and Al₂O₃'s and HfO₂'s on silicon 0.9 to 2.3 eV too high. Nine of the alloy channels weren't compared, SiGe among them. The channel's gap, which the barrier for electrons subtracts, is unchecked, as are the density, the permittivity and the bonds.", "properties": {}}, "caveats": ["The potential feels no long-range field, and it sets where the ions near the interface end up, and so the interface's dipole. Melting eight pairs again in r²SCAN moved their mean barriers by up to 0.7 eV, and the standard errors leave that out.", "A stack has a gap if r²SCAN gives it over 0.3 eV at its one k-point. The others are averaged in, and the mean is unsound if they are the majority.", "By our own rule, a cell is partly crystallised if its cations' strongest Bragg peak is over half a perfect crystal's. Glassy ones have 0.15 to 0.4 of it, and some lie between.", "The hybrid's gaps of these glasses can miss those of real films by about 2 eV either way. Silica's is 9.9 eV against a measured 8.9 (Afanas'ev and Stesmans, 2000)."], "against_photoemission": "This very pair wasn't compared. In the check's HfO₂ on Si, the insulator's conduction edge over the channel's valence edge is 0.65 eV below the median of 3 series of measurements (whose values span 0.1 eV), and the barrier for holes is 1.12 eV above the median of 6 series of measurements (whose values span 0.6 eV). In the check's Hf₀.₉Si₀.₁O₂ on Si, the insulator's conduction edge over the channel's valence edge is 0.25 eV below one group's measured value, and the barrier for holes is 0.63 eV above one group's measured value. This design may miss by another amount.", "this_stack": {"electron_barrier_ev": 1.743, "hole_barrier_ev": 3.403, "r2scan_gap_at_one_k_point_ev": 1.273}, "mean_of_all_stacks": {"electron_barrier_ev": 1.493, "hole_barrier_ev": 3.652, "percent_with_a_gap": 100.0}, "partly_crystallised": false, "strongest_bragg_peak_of_the_cations": 0.273, "mean_atom_of_the_channel_faces": {"bonds_to_insulator_anions": 2.0, "bonds_to_insulator_cations": 0.0, "bonds_along_the_face": 0.0, "share_with_under_four_bonds": 0.0}, "largest_force_left_ev_angstrom": 0.053, "quench_ps": 14.1, "structure_from_learned_potential": {"lattice_angstrom": [[10.88, 0.0, 0.0], [0.0, 10.88, 0.0], [0.0, 0.0, 29.377]], "sites_fractional": [["Si", 0.0217, 0.0138, 0.4583], ["Si", 0.2261, 0.2254, 0.4578], ["Si", 0.0254, 0.5087, 0.4652], ["Si", 0.2283, 0.7281, 0.4619], ["Si", 0.511, 0.019, 0.4636], ["Si", 0.7267, 0.2186, 0.4694], ["Si", 0.5401, 0.526, 0.4742], ["Si", 0.7337, 0.7447, 0.4593], ["Si", 0.1226, 0.3726, 0.4139], ["Si", 0.3773, 0.1262, 0.4154], ["Si", 0.1272, 0.8699, 0.4143], ["Si", 0.3821, 0.6171, 0.4233], ["Si", 0.629, 0.3739, 0.4236], ["Si", 0.8698, 0.1226, 0.4187], ["Si", 0.6164, 0.8771, 0.4154], ["Si", 0.8769, 0.6209, 0.4198], ["Si", 0.9935, 0.2481, 0.3703], ["Si", 0.2526, 0.9994, 0.3698], ["Si", 0.9967, 0.7459, 0.3705], ["Si", 0.2547, 0.4999, 0.3718], ["Si", 0.5025, 0.2566, 0.3721], ["Si", 0.7484, 0.9981, 0.3706], ["Si", 0.4939, 0.7468, 0.3716], ["Si", 0.7512, 0.4964, 0.373], ["Si", 0.125, 0.125, 0.324], ["Si", 0.375, 0.375, 0.324], ["Si", 0.125, 0.625, 0.324], ["Si", 0.375, 0.875, 0.324], ["Si", 0.625, 0.125, 0.324], ["Si", 0.875, 0.375, 0.324], ["Si", 0.625, 0.625, 0.324], ["Si", 0.875, 0.875, 0.324], ["Si", 0.0, 0.0, 0.2778], ["Si", 0.25, 0.25, 0.2778], ["Si", 0.0, 0.5, 0.2778], ["Si", 0.25, 0.75, 0.2778], ["Si", 0.5, 0.0, 0.2778], ["Si", 0.75, 0.25, 0.2778], ["Si", 0.5, 0.5, 0.2778], ["Si", 0.75, 0.75, 0.2778], ["Si", 0.125, 0.375, 0.2315], ["Si", 0.375, 0.125, 0.2315], ["Si", 0.125, 0.875, 0.2315], ["Si", 0.375, 0.625, 0.2315], ["Si", 0.625, 0.375, 0.2315], ["Si", 0.875, 0.125, 0.2315], ["Si", 0.625, 0.875, 0.2315], ["Si", 0.875, 0.625, 0.2315], ["Si", 0.0, 0.25, 0.1852], ["Si", 0.25, 0.0, 0.1852], ["Si", 0.0, 0.75, 0.1852], ["Si", 0.25, 0.5, 0.1852], ["Si", 0.5, 0.25, 0.1852], ["Si", 0.75, 0.0, 0.1852], ["Si", 0.5, 0.75, 0.1852], ["Si", 0.75, 0.5, 0.1852], ["Si", 0.125, 0.125, 0.1389], ["Si", 0.375, 0.375, 0.1389], ["Si", 0.125, 0.625, 0.1389], ["Si", 0.375, 0.875, 0.1389], ["Si", 0.625, 0.125, 0.1389], ["Si", 0.875, 0.375, 0.1389], ["Si", 0.625, 0.625, 0.1389], ["Si", 0.875, 0.875, 0.1389], ["Si", 0.9981, 0.0048, 0.088], ["Si", 0.2502, 0.2458, 0.0928], ["Si", 0.0027, 0.5004, 0.0919], ["Si", 0.2432, 0.7547, 0.0913], ["Si", 0.503, 0.0014, 0.0923], ["Si", 0.75, 0.2476, 0.09], ["Si", 0.5072, 0.4984, 0.0942], ["Si", 0.7452, 0.7546, 0.093], ["Si", 0.128, 0.369, 0.0458], ["Si", 0.38, 0.1264, 0.0463], ["Si", 0.1248, 0.8821, 0.0391], ["Si", 0.3816, 0.6272, 0.0525], ["Si", 0.6277, 0.3778, 0.0442], ["Si", 0.8667, 0.1254, 0.0377], ["Si", 0.6245, 0.8783, 0.0441], ["Si", 0.8772, 0.6367, 0.049], ["Si", 0.9836, 0.2734, 0.9957], ["Si", 0.2876, 0.9829, 0.9961], ["Si", 0.9677, 0.7762, 0.9969], ["Si", 0.281, 0.4831, 0.0087], ["Si", 0.4777, 0.2753, 0.9996], ["Si", 0.7529, 0.978, 0.9895], ["Si", 0.4805, 0.7632, 0.0021], ["Si", 0.7781, 0.4926, 0.0043], ["O", 0.6645, 0.712, 0.7059], ["O", 0.0882, 0.2804, 0.7864], ["O", 0.3749, 0.3809, 0.9857], ["O", 0.5686, 0.1092, 0.754], ["O", 0.794, 0.5993, 0.7825], ["O", 0.3233, 0.1252, 0.801], ["Hf", 0.9271, 0.9488, 0.7689], ["O", 0.7972, 0.5261, 0.8646], ["O", 0.1997, 0.7759, 0.7097], ["Hf", 0.3949, 0.4497, 0.7668], ["Be", 0.4123, 0.4928, 0.869], ["O", 0.8797, 0.8546, 0.711], ["Be", 0.0966, 0.8908, 0.8758], ["O", 0.7947, 0.8308, 0.4971], ["O", 0.0645, 0.4714, 0.9043], ["O", 0.0065, 0.4354, 0.5129], ["Hf", 0.3338, 0.9104, 0.5594], ["O", 0.1853, 0.2562, 0.8762], ["O", 0.7862, 0.4881, 0.5796], ["O", 0.7525, 0.5344, 0.9514], ["Hf", 0.0366, 0.5002, 0.6608], ["O", 0.6989, 0.2741, 0.8454], ["O", 0.2292, 0.5765, 0.9711], ["Be", 0.4608, 0.2952, 0.8336], ["O", 0.6179, 0.1171, 0.4794], ["O", 0.5193, 0.4864, 0.5273], ["O", 0.9872, 0.759, 0.7752], ["O", 0.3009, 0.7361, 0.7961], ["O", 0.2169, 0.4952, 0.7807], ["Hf", 0.4861, 0.0277, 0.699], ["O", 0.1047, 0.9963, 0.7524], ["O", 0.5479, 0.5632, 0.7831], ["O", 0.4782, 0.6336, 0.6295], ["O", 0.0192, 0.9991, 0.654], ["O", 0.8604, 0.1574, 0.627], ["Hf", 0.8501, 0.6753, 0.7228], ["O", 0.3003, 0.0217, 0.7104], ["O", 0.9063, 0.1218, 0.8116], ["O", 0.7667, 0.2841, 0.929], ["O", 0.6552, 0.3105, 0.6046], ["O", 0.4309, 0.969, 0.5058], ["Hf", 0.2932, 0.109, 0.8852], ["O", 0.141, 0.232, 0.6862], ["Hf", 0.3104, 0.3247, 0.6597], ["Hf", 0.1436, 0.3479, 0.5514], ["O", 0.9944, 0.9665, 0.5112], ["O", 0.6631, 0.6768, 0.5867], ["O", 0.7753, 0.7464, 0.8903], ["Be", 0.0869, 0.0681, 0.5373], ["O", 0.7838, 0.2607, 0.5174], ["Hf", 0.6846, 0.4493, 0.8131], ["O", 0.4964, 0.8863, 0.7719], ["Hf", 0.8291, 0.3025, 0.5809], ["O", 0.9005, 0.4044, 0.9891], ["Hf", 0.1406, 0.4112, 0.8384], ["Hf", 0.8341, 0.9906, 0.6642], ["O", 0.3147, 0.5893, 0.8816], ["Hf", 0.7295, 0.1707, 0.7857], ["Hf", 0.358, 0.7657, 0.8574], ["Hf", 0.059, 0.1583, 0.6283], ["O", 0.6849, 0.003, 0.9393], ["O", 0.9636, 0.739, 0.5485], ["Hf", 0.6455, 0.1744, 0.9036], ["O", 0.4596, 0.3938, 0.6283], ["Be", 0.9419, 0.2819, 0.7979], ["O", 0.7947, 0.8627, 0.8079], ["Hf", 0.1477, 0.6644, 0.7659], ["O", 0.5347, 0.7375, 0.8633], ["Hf", 0.1465, 0.6301, 0.917], ["Hf", 0.6338, 0.6333, 0.9054], ["Hf", 0.8921, 0.6888, 0.8338], ["Hf", 0.5172, 0.7195, 0.7449], ["Hf", 0.0063, 0.163, 0.8775], ["O", 0.8129, 0.3326, 0.7739], ["O", 0.0199, 0.5682, 0.7241], ["O", 0.2552, 0.7811, 0.5141], ["O", 0.5544, 0.4852, 0.8733], ["O", 0.4477, 0.8171, 0.6862], ["O", 0.1955, 0.7996, 0.8918], ["O", 0.1289, 0.1141, 0.4765], ["O", 0.0409, 0.634, 0.617], ["O", 0.0079, 0.7044, 0.9513], ["O", 0.0071, 0.2482, 0.9416], ["O", 0.8211, 0.0712, 0.7322], ["Be", 0.5397, 0.273, 0.6309], ["O", 0.2131, 0.5112, 0.5641], ["O", 0.8539, 0.5836, 0.6627], ["O", 0.8624, 0.8758, 0.9803], ["O", 0.3855, 0.9521, 0.8635], ["O", 0.3799, 0.8663, 0.9841], ["O", 0.5375, 0.3326, 0.7906], ["O", 0.9561, 0.3338, 0.8507], ["O", 0.639, 0.9699, 0.6681], ["O", 0.0249, 0.1902, 0.5578], ["O", 0.5424, 0.6919, 0.9596], ["O", 0.3879, 0.595, 0.7211], ["Hf", 0.8807, 0.4155, 0.9134], ["O", 0.8815, 0.0575, 0.902], ["Hf", 0.7887, 0.9239, 0.8742], ["O", 0.4691, 0.1846, 0.8665], ["Hf", 0.3217, 0.6811, 0.6617], ["O", 0.9938, 0.3607, 0.6173], ["O", 0.4783, 0.8996, 0.5993], ["O", 0.9695, 0.8503, 0.8615], ["O", 0.2264, 0.4997, 0.6627], ["O", 0.2615, 0.2943, 0.5048], ["Hf", 0.2022, 0.1635, 0.7496], ["Be", 0.1979, 0.9202, 0.7187], ["Be", 0.9148, 0.8483, 0.5205], ["O", 0.1307, 0.0269, 0.8669], ["O", 0.5268, 0.2136, 0.9535], ["O", 0.2562, 0.7638, 0.6021], ["O", 0.0624, 0.6015, 0.8336], ["O", 0.3544, 0.3937, 0.8363], ["O", 0.3358, 0.3067, 0.7292], ["O", 0.6569, 0.0434, 0.8434], ["Hf", 0.8476, 0.6664, 0.5984], ["O", 0.1925, 0.0205, 0.5686], ["O", 0.6373, 0.6402, 0.4782], ["Hf", 0.5941, 0.7985, 0.6352], ["O", 0.2659, 0.0583, 0.9488], ["Hf", 0.5857, 0.502, 0.5896], ["Hf", 0.1416, 0.6721, 0.5594], ["Hf", 0.4821, 0.0298, 0.8117], ["O", 0.7943, 0.8343, 0.6249], ["O", 0.2236, 0.2597, 0.6053], ["O", 0.1232, 0.6246, 0.4808], ["O", 0.4643, 0.1783, 0.6594]]}, "structure_after_r2scan": {"lattice_angstrom": [[10.88, 0.0, 0.0], [0.0, 10.88, 0.0], [0.0, 0.0, 29.377]], "sites_fractional": [["Si", 0.0204, 0.0169, 0.4573], ["Si", 0.2258, 0.2285, 0.4574], ["Si", 0.0239, 0.5116, 0.4637], ["Si", 0.2279, 0.7303, 0.4621], ["Si", 0.5138, 0.0153, 0.4654], ["Si", 0.7241, 0.2201, 0.4685], ["Si", 0.5363, 0.5315, 0.4719], ["Si", 0.7329, 0.7465, 0.459], ["Si", 0.1231, 0.375, 0.4134], ["Si", 0.3777, 0.1238, 0.4176], ["Si", 0.1265, 0.8714, 0.4144], ["Si", 0.3804, 0.6209, 0.4225], ["Si", 0.6263, 0.3756, 0.4238], ["Si", 0.868, 0.1249, 0.4184], ["Si", 0.6167, 0.8779, 0.4151], ["Si", 0.8759, 0.6226, 0.4197], ["Si", 0.994, 0.2486, 0.37], ["Si", 0.2533, 0.0003, 0.37], ["Si", 0.997, 0.746, 0.3703], ["Si", 0.2549, 0.5012, 0.3711], ["Si", 0.5014, 0.2547, 0.3724], ["Si", 0.7483, 0.9987, 0.3702], ["Si", 0.4949, 0.7481, 0.3709], ["Si", 0.7503, 0.4968, 0.3728], ["Si", 0.125, 0.125, 0.324], ["Si", 0.375, 0.375, 0.324], ["Si", 0.125, 0.625, 0.324], ["Si", 0.375, 0.875, 0.324], ["Si", 0.625, 0.125, 0.324], ["Si", 0.875, 0.375, 0.324], ["Si", 0.625, 0.625, 0.324], ["Si", 0.875, 0.875, 0.324], ["Si", 0.0, 0.0, 0.2778], ["Si", 0.25, 0.25, 0.2778], ["Si", 0.0, 0.5, 0.2778], ["Si", 0.25, 0.75, 0.2778], ["Si", 0.5, 0.0, 0.2778], ["Si", 0.75, 0.25, 0.2778], ["Si", 0.5, 0.5, 0.2778], ["Si", 0.75, 0.75, 0.2778], ["Si", 0.125, 0.375, 0.2315], ["Si", 0.375, 0.125, 0.2315], ["Si", 0.125, 0.875, 0.2315], ["Si", 0.375, 0.625, 0.2315], ["Si", 0.625, 0.375, 0.2315], ["Si", 0.875, 0.125, 0.2315], ["Si", 0.625, 0.875, 0.2315], ["Si", 0.875, 0.625, 0.2315], ["Si", 0.0, 0.25, 0.1852], ["Si", 0.25, 0.0, 0.1852], ["Si", 0.0, 0.75, 0.1852], ["Si", 0.25, 0.5, 0.1852], ["Si", 0.5, 0.25, 0.1852], ["Si", 0.75, 0.0, 0.1852], ["Si", 0.5, 0.75, 0.1852], ["Si", 0.75, 0.5, 0.1852], ["Si", 0.125, 0.125, 0.1389], ["Si", 0.375, 0.375, 0.1389], ["Si", 0.125, 0.625, 0.1389], ["Si", 0.375, 0.875, 0.1389], ["Si", 0.625, 0.125, 0.1389], ["Si", 0.875, 0.375, 0.1389], ["Si", 0.625, 0.625, 0.1389], ["Si", 0.875, 0.875, 0.1389], ["Si", 0.9973, 0.0035, 0.0884], ["Si", 0.251, 0.245, 0.0926], ["Si", 0.0041, 0.4986, 0.0916], ["Si", 0.2434, 0.7533, 0.0919], ["Si", 0.5046, 0.9997, 0.0929], ["Si", 0.7494, 0.2476, 0.0902], ["Si", 0.5064, 0.4982, 0.094], ["Si", 0.7486, 0.7516, 0.093], ["Si", 0.1276, 0.3664, 0.0448], ["Si", 0.383, 0.125, 0.0469], ["Si", 0.1252, 0.8803, 0.0402], ["Si", 0.3767, 0.623, 0.0524], ["Si", 0.6272, 0.3775, 0.0438], ["Si", 0.8615, 0.1201, 0.0381], ["Si", 0.6231, 0.8719, 0.0453], ["Si", 0.8819, 0.6361, 0.0478], ["Si", 0.9778, 0.2683, 0.9974], ["Si", 0.2904, 0.9782, 0.9992], ["Si", 0.973, 0.7767, 0.9954], ["Si", 0.2798, 0.4796, 0.0069], ["Si", 0.4798, 0.2719, 0.999], ["Si", 0.7478, 0.9682, 0.9899], ["Si", 0.4794, 0.7572, 0.0038], ["Si", 0.7787, 0.4927, 0.0046], ["O", 0.6548, 0.7165, 0.7049], ["O", 0.0714, 0.2683, 0.7854], ["O", 0.3762, 0.3774, 0.9853], ["O", 0.5498, 0.0853, 0.7486], ["O", 0.7867, 0.5937, 0.7805], ["O", 0.3232, 0.1586, 0.7985], ["Hf", 0.9219, 0.9438, 0.7713], ["O", 0.7895, 0.5177, 0.8629], ["O", 0.1959, 0.7766, 0.7129], ["Hf", 0.3826, 0.4536, 0.7671], ["Be", 0.4067, 0.4887, 0.8688], ["O", 0.8792, 0.8551, 0.7108], ["Be", 0.0844, 0.8855, 0.8709], ["O", 0.789, 0.8332, 0.4979], ["O", 0.0617, 0.4695, 0.9021], ["O", 0.0016, 0.438, 0.5115], ["Hf", 0.3367, 0.9098, 0.5619], ["O", 0.172, 0.2482, 0.8752], ["O", 0.7731, 0.4978, 0.5772], ["O", 0.7563, 0.5376, 0.9514], ["Hf", 0.0233, 0.5058, 0.6588], ["O", 0.6844, 0.263, 0.8423], ["O", 0.2291, 0.5689, 0.9677], ["Be", 0.4154, 0.2688, 0.8255], ["O", 0.6186, 0.1167, 0.4802], ["O", 0.5081, 0.4959, 0.5255], ["O", 0.98, 0.7554, 0.7752], ["O", 0.3131, 0.6837, 0.7915], ["O", 0.1955, 0.4763, 0.7757], ["Hf", 0.4678, 0.0302, 0.6843], ["O", 0.0996, 0.9965, 0.7545], ["O", 0.5429, 0.559, 0.7827], ["O", 0.4698, 0.6481, 0.6283], ["O", 0.0135, 0.0103, 0.6529], ["O", 0.8456, 0.1653, 0.6276], ["Hf", 0.8409, 0.6777, 0.722], ["O", 0.2922, 0.0234, 0.711], ["O", 0.8927, 0.1148, 0.8094], ["O", 0.7568, 0.29, 0.9254], ["O", 0.6391, 0.322, 0.6022], ["O", 0.4471, 0.9598, 0.5103], ["Hf", 0.2829, 0.106, 0.8893], ["O", 0.1264, 0.246, 0.6868], ["Hf", 0.2982, 0.3411, 0.6583], ["Hf", 0.1367, 0.3493, 0.5493], ["O", 0.9924, 0.9691, 0.5102], ["O", 0.6532, 0.6896, 0.5865], ["O", 0.7775, 0.7368, 0.8892], ["Be", 0.088, 0.0695, 0.536], ["O", 0.779, 0.2641, 0.5171], ["Hf", 0.6706, 0.4375, 0.8132], ["O", 0.4713, 0.8546, 0.79], ["Hf", 0.8119, 0.311, 0.5805], ["O", 0.8972, 0.3996, 0.9887], ["Hf", 0.1272, 0.3981, 0.8362], ["Hf", 0.8296, 0.9932, 0.6649], ["O", 0.3246, 0.5981, 0.8818], ["Hf", 0.7142, 0.1591, 0.7819], ["Hf", 0.3645, 0.7676, 0.8495], ["Hf", 0.0415, 0.1736, 0.629], ["O", 0.6732, 0.9885, 0.9412], ["O", 0.96, 0.743, 0.5471], ["Hf", 0.6442, 0.1675, 0.9017], ["O", 0.4438, 0.4098, 0.6248], ["Be", 0.9258, 0.2659, 0.7981], ["O", 0.7759, 0.8495, 0.8042], ["Hf", 0.1366, 0.6514, 0.7665], ["O", 0.5362, 0.757, 0.8724], ["Hf", 0.1514, 0.6267, 0.9127], ["Hf", 0.629, 0.6303, 0.9067], ["Hf", 0.8809, 0.6806, 0.8315], ["Hf", 0.504, 0.7148, 0.7469], ["Hf", 0.9877, 0.1551, 0.8802], ["O", 0.7983, 0.3218, 0.7727], ["O", 0.0096, 0.5719, 0.7222], ["O", 0.2587, 0.7796, 0.5145], ["O", 0.5492, 0.488, 0.8721], ["O", 0.4404, 0.8188, 0.6914], ["O", 0.1847, 0.7878, 0.8762], ["O", 0.1253, 0.1196, 0.4756], ["O", 0.0305, 0.6393, 0.6155], ["O", 0.023, 0.7166, 0.9484], ["O", 0.9969, 0.2354, 0.943], ["O", 0.8141, 0.0662, 0.7315], ["Be", 0.52, 0.288, 0.6257], ["O", 0.202, 0.5124, 0.5652], ["O", 0.8441, 0.5883, 0.6609], ["O", 0.8639, 0.8737, 0.9793], ["O", 0.3531, 0.9551, 0.8576], ["O", 0.3804, 0.8615, 0.9846], ["O", 0.5162, 0.3275, 0.7897], ["O", 0.9444, 0.323, 0.8509], ["O", 0.6383, 0.9729, 0.669], ["O", 0.0246, 0.1879, 0.5581], ["O", 0.5441, 0.6795, 0.9633], ["O", 0.392, 0.5845, 0.7158], ["Hf", 0.8761, 0.4165, 0.9132], ["O", 0.834, 0.0706, 0.8939], ["Hf", 0.7644, 0.9127, 0.87], ["O", 0.4551, 0.1755, 0.8658], ["Hf", 0.3129, 0.6867, 0.6628], ["O", 0.9764, 0.3675, 0.6157], ["O", 0.457, 0.9259, 0.6146], ["O", 0.9522, 0.8644, 0.8539], ["O", 0.2127, 0.513, 0.662], ["O", 0.2595, 0.2967, 0.505], ["Hf", 0.1939, 0.1702, 0.7467], ["Be", 0.1914, 0.9207, 0.7217], ["Be", 0.912, 0.8522, 0.5192], ["O", 0.1147, 0.0228, 0.8751], ["O", 0.5275, 0.2094, 0.9527], ["O", 0.2499, 0.7661, 0.6024], ["O", 0.0529, 0.5924, 0.8306], ["O", 0.3372, 0.3946, 0.8368], ["O", 0.3271, 0.3134, 0.7259], ["O", 0.6375, 0.0348, 0.8385], ["Hf", 0.8399, 0.6732, 0.5961], ["O", 0.2007, 0.019, 0.5624], ["O", 0.637, 0.642, 0.4784], ["Hf", 0.593, 0.7992, 0.6401], ["O", 0.2648, 0.0554, 0.9525], ["Hf", 0.5738, 0.5151, 0.5873], ["Hf", 0.1371, 0.6754, 0.5587], ["Hf", 0.466, 0.0304, 0.8089], ["O", 0.7905, 0.8363, 0.6259], ["O", 0.2089, 0.2678, 0.6063], ["O", 0.1217, 0.6267, 0.4806], ["O", 0.4478, 0.1908, 0.6528]]}, "definitions": "The barrier for holes is the channel's valence edge less the insulator's, and that for electrons is the insulator's conduction edge less the channel's. By our own rule, the glass's valence edge passes over one filled level for every 20 anions, which in oxides usually puts it 0.2 to 0.7 eV under the highest, and with nitrogen can put it further. Its conduction edge passes over up to as many empty levels that are spread over fewer than ten atoms.", "run_times": ["r²SCAN and HSE06 on the channel's crystal in our DFT code (8 atoms): 26 s on 16 vCPUs (Intel Xeon).", "melt, quench and vibrations of the glass with PET-MAD, 6 runs (98 atoms): 2,570 to 3,251 s each on 4 vCPUs (AMD EPYC).", "r²SCAN relaxation of the glass in our DFT code, 6 runs (98 atoms): 114 to 414 s each on 16 vCPUs (AMD EPYC, Intel Xeon).", "levels of the glass in our DFT code, once with HSE06 and twice with dielectric-dependent PBE0, 6 runs (98 atoms): 385 to 1,327 s each on 16 vCPUs (AMD EPYC, Intel Xeon).", "melt and quench of the insulator on the channel with PET-MAD, 10 runs (216 atoms): 940 to 1,894 s each on 16 vCPUs (AMD EPYC).", "r²SCAN relaxation of the stack in our DFT code, 10 runs (216 atoms): 102 to 387 s each on 16 vCPUs (AMD EPYC, Intel Xeon)."]}